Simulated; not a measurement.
{"material": "amorphous Hf₆₀Lu₄₀ oxynitride with 50% N", "nominal_atomic_percent": {"Hf": 24.59, "Lu": 16.39, "N": 29.51, "O": 29.51}, "how_its_cells_were_made": "The learned potential PET-MAD-S 1.6 cooled 6 melts of about 100 atoms (starting temperature 4400 to 4500 K) at 98 to 300 K/ps, with its pressure corrected to DFT's, to 45% of their starting temperature, and then to 300 K in a few ps. VASP, in r²SCAN+rVV10 without spin, then relaxed each glass's atoms and volume at 0 K. Springs kept the hot anions from pairing. So fast a quench leaves more disorder than a real glass has, and the composition may really crystallise or unmix.", "cell": "Number 4 of 6. One cell's values scatter about the glass's.", "atoms_in_the_cell": {"Hf": 24, "Lu": 17, "N": 29, "O": 30}, "structure": {"method": "A learned potential's quench, last relaxed in r²SCAN+rVV10 by our DFT code.", "cubic_cell_side_angstrom": 11.203, "positions_angstrom": {"Hf": [[3.65, 3.71, 10.71], [7.93, 4.79, 4.29], [1.26, 0.68, 8.88], [4.05, 6.31, 7.98], [2.3, 6.86, 5.46], [10.05, 3.09, 8.34], [0.66, 2.77, 10.94], [5.3, 2.14, 3.09], [9.96, 7.85, 5.49], [7.46, 5.86, 7.23], [4.69, 3.97, 5.67], [2.55, 1.94, 4.98], [3.85, 9.89, 3.76], [9.52, 9.97, 3.23], [7.49, 2.07, 5.92], [0.55, 0.56, 2.2], [11.02, 5.01, 4.92], [1.32, 10.33, 5.65], [6.25, 6.5, 10.33], [9.36, 2.69, 2.34], [1.2, 6.09, 10.83], [0.83, 8.03, 7.9], [5.82, 0.41, 9.55], [5.61, 8.87, 7.41]], "Lu": [[6.69, 8.2, 4.42], [3.52, 9.13, 9.8], [0.52, 9.49, 11.0], [6.47, 3.26, 8.45], [8.95, 6.71, 2.02], [4.82, 0.5, 6.49], [9.02, 10.47, 6.97], [6.24, 9.81, 1.33], [9.46, 5.62, 10.05], [1.32, 8.15, 2.51], [1.96, 3.82, 2.64], [3.33, 0.6, 1.02], [8.03, 9.01, 9.91], [10.74, 1.78, 5.42], [6.71, 3.66, 0.6], [2.03, 3.72, 7.74], [9.24, 0.62, 11.08]], "N": [[2.03, 4.33, 0.52], [5.98, 1.47, 4.84], [3.29, 5.26, 6.37], [10.89, 9.31, 6.8], [4.57, 10.47, 8.32], [2.28, 8.67, 4.47], [8.6, 9.4, 5.11], [5.05, 7.75, 9.19], [2.79, 7.86, 7.38], [1.15, 0.44, 0.19], [3.87, 3.37, 3.94], [6.81, 4.03, 6.13], [1.18, 1.06, 6.82], [0.07, 11.12, 4.32], [8.94, 6.02, 5.76], [5.99, 7.03, 6.42], [6.64, 1.24, 7.7], [0.08, 2.64, 1.77], [8.38, 4.16, 8.67], [11.16, 4.24, 9.65], [2.4, 2.33, 9.62], [2.01, 7.84, 0.24], [9.68, 4.85, 3.26], [0.44, 6.67, 6.2], [7.29, 10.9, 10.74], [9.47, 0.59, 2.2], [3.13, 0.06, 5.11], [10.69, 1.49, 9.49], [3.7, 2.56, 6.67]], "O": [[1.49, 9.8, 9.05], [4.97, 0.19, 2.48], [8.05, 8.94, 2.37], [5.61, 2.41, 10.16], [8.92, 2.66, 4.49], [4.38, 2.62, 1.17], [6.94, 3.36, 2.7], [7.95, 6.89, 9.06], [9.28, 1.39, 6.87], [1.45, 5.79, 3.78], [8.59, 2.66, 0.48], [5.35, 9.67, 5.53], [0.91, 3.24, 4.53], [11.18, 7.05, 9.38], [4.56, 10.52, 11.06], [2.28, 1.58, 2.84], [6.79, 8.07, 0.2], [7.44, 9.48, 7.95], [9.85, 9.86, 10.19], [7.23, 6.34, 3.35], [2.5, 10.14, 2.23], [5.14, 5.07, 11.19], [10.65, 6.35, 0.67], [11.06, 3.77, 6.7], [5.75, 5.23, 8.56], [2.88, 5.2, 9.24], [7.86, 5.52, 0.35], [5.26, 8.69, 2.94], [11.08, 9.63, 1.85], [10.43, 7.86, 3.55]]}}, "density": {"method": "The volume that VASP's r²SCAN+rVV10 gave after the learned potential's quench.", "known_error": "It was 4% from the measured density (root mean square) in 45 oxide glasses and dense films.", "g_per_cm3": 9.62}, "thermal_conductivity": {"method": "Calculated by the harmonic theory of Allen and Feldman, in r²SCAN+rVV10 without spin, by our plane-wave PAW DFT code. That relaxed the cell's atoms again at its volume, to 0.003 eV/Å, and found its force constants by perturbation theory, at 500 eV and Γ. They were interpolated to 4×4×4 wavevectors, with the long-ranged forces of the Born charges. A mode's diffusivity sums its couplings to the others by the heat flux, and we gave that sum's delta function a Gaussian's standard deviation of 1 meV, which is four spacings of the lower half of the modes. The modes have Bose–Einstein statistics, and the structure is frozen at every temperature. Anharmonicity, the long free paths of sound waves, any electrons' heat and a film's interfaces are left out.", "known_error": "It usually reads low, and it failed its check on films. For about 55 bulk oxide glasses at room temperature, it gave a median 0.8 of the measured value, and 0.65 to 1.1 for eight in ten. About a quarter of those were measured as diffusivities, which we multiplied by our own heat capacities. For 19 oxide and nitride films the median was 0.8 too, but that range was 0.5 to 1.6, and it predicted the changes between one laboratory's films no better than assuming none. In–Zn and In–Ga–Zn oxides read 0.45 to 0.75, and no oxide of Hf or Zr could be checked. Other temperatures are nearly unchecked, and the cold values can be much lower still, as Si₃N₄'s was at 100 K.", "at_300_k_w_per_m_k": 0.69, "along_x_y_and_z_at_300_k_w_per_m_k": [0.661, 0.695, 0.713], "by_temperature_w_per_m_k": {"100 K": 0.367, "150 K": 0.483, "200 K": 0.573, "250 K": 0.641, "300 K": 0.69, "400 K": 0.751, "500 K": 0.785, "600 K": 0.806}}, "dielectric_response": {"method": "Perturbation theory in r²SCAN+rVV10 by our DFT code, on a shifted 2×2×2 mesh, with the ions' part from the harmonic modes at Γ. One soft mode can dominate that part in a cell.", "known_error": "These weren't themselves checked against measurements. In 356 oxide cells both constants were a median 2% above those of a method in VASP, whose static constant erred by about 25% against measured oxides. That one was 1.6 to 1.8 times too high for five of nine films with much La or Zr, and only 0.4 to 0.6 of the four highest measured constants, those of Nb₂O₅, SrTa₂O₆, LaLuO₃ and a bismuth borate.", "electronic_dielectric_constant": 5.49, "static_dielectric_constant": 20.2, "mean_born_charges_e": {"Hf": 4.5, "Lu": 3.65, "N": -3.15, "O": -2.62}}, "notes_on_the_results": {"remarks": ["2 of the 6 melts showed Bragg peaks at first, and ended amorphous only when cooled again, faster."]}, "run_times": ["r²SCAN+rVV10 relaxation, perturbation theory with a field and Allen–Feldman sums in our DFT code (100 atoms): 1,163 s on 16 vCPUs (AMD EPYC)."]}